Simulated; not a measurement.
{"property": "capture of carriers at a defect's level", "host": "zircon, ZrSiO₄", "formula": "ZrSiO4", "space_group": "I4_1/amd", "defect": "Al on a site of Si", "symbol": "Al_Si", "level": "(0/-1)", "series": ["Capture at the levels of Al_Si in zircon, ZrSiO₄", "Capture at the (0/-1) level of Al_Si in zircon, ZrSiO₄, alone and with a neighbouring defect", "Capture at the (0/-1) level of defects on a site of Si in zircon, ZrSiO₄", "Capture at the (0/-1) level of Al on a cation's site, in several hosts"], "method": "Every value is calculated by DFT, and not measured, in our plane-wave PAW DFT code. Each is under its method's name: the screened hybrid HSE06; DD-r²SCAN, which is r²SCAN with a share of 1/ε∞ = 0.257 of unscreened exact exchange; the middle-range hybrid HISS; or plain r²SCAN, whose gap is too narrow. The cell has 180 sites, on r²SCAN's lattice, with one mean-value k-point and smooth cutoffs centred on 510 eV (HSE06 and HISS) and 540 eV (DD-r²SCAN and r²SCAN). Each charge's start came from a search of many sites, shapes and spins in r²SCAN and HSE06, on an earlier build. HSE06 relaxed those starts. To find two states that a downhill path joins, one charge's structure is then given the other charge and relaxed. Each method relaxed both states at those spins, and followed each along the line through the minima, with closed shells kept unpolarised. Lower electronic states were searched for at both minima's structures, and not at the other points. The points take a looser SCF tolerance than the default, which moved a test's energy by under 0.2 meV. Where the carrier leaves its orbital on the defect, the difference of the two curves is extended as a straight line. Levels have Kumagai and Oba's correction (Phys. Rev. B 89, 195205), and count from that method's own band edges. The ions beyond the cell are added, as a second vibration that a point charge displaces, to the relaxation energies, Huang–Rhys factors, light, barriers and cross-sections. Cross-sections follow Alkauskas, Yan and Van de Walle (Phys. Rev. B 90, 075202), on each method's anharmonic curves. All take HSE06's electron–phonon coupling with the bands within 26 meV of the edge, uncorrected for the cell's charge, and a point charge's Sommerfeld factor at HSE06's harmonic mean mass. That analysis is by our own code. There is no spin–orbit coupling, dispersion term, vibrational entropy or narrowing of the gap by vibrations.", "lab_check": {"result": "This kind missed most of the marks that were set before it was compared with measurements. Only its levels passed. The figures are HSE06's, mostly for Si, Ge and GaN, and no gate oxide or silicon nitride was checked.", "levels": "Passed in HSE06 and DD-r²SCAN, and missed in the other two. 55 of 57 were found, and missed by 0.13 eV on average (10% of the gap), and by up to 0.67. DD-r²SCAN's missed by 0.13, HISS's by 0.18 and r²SCAN's by 0.28. Differences within a host missed by 0.14 eV, which is 90% of their mean size, though those over 0.2 eV had the right sign in 93% of pairs. The only three in oxides (Ga₂O₃ and ZnO) were all about 0.4 eV too shallow (34 to 71% of their depth). HSE06's gaps of GaN and AlN are 8% too narrow, and the other hybrids' 5 to 16% too wide. Oxides' gaps may be further off.", "relaxation_energies": "Missed. 20 were too large by 0.17 eV on average (53% of the measured mean), as an offset and not a factor, and the other hybrids' were larger still. In GaN about 0.07 eV of that comes from how the measured ones are defined. Changes within a host were good to 28%, and those over 0.1 eV had the right sign in 96% of pairs. Ten phonon energies were 37% too low, largely as they leave out the ions beyond the cell.", "light": "Missed. All 16 energies were too low, by 0.45 eV on average (17%; DD-r²SCAN's missed by 12% and HISS's by 11%) and by up to 1.3 in ZnO, though changes over 0.2 eV within a host all had the right sign. Ten widths in GaN were within 11% on average, but their order was unreliable.", "cross_sections": "Missed badly. 30 of 44 got a value. The 16 that release under three times their relaxation energy were off by a median factor of 10, and by up to 10⁵. The other 14 were off by a median factor of about 6,000, and by up to 10¹⁰ or more, nearly all too low, as were all 7 at attractive centres.", "barriers": "Missed. The cross-sections' own had a value for only 11, which missed by 0.02 eV on average, or as much as their size. Of the 16 classical barriers on the curves, 8 were under 0.1 eV, and the rest were 0.12 to 2.3 eV. So a high barrier or a small cross-section here doesn't show that the real capture is slow."}, "known_error": "A random sample, of 69 levels of 25 defects, was repeated in HSE06 in a cell about twice as large, at one k-point. In gaps over 2 eV the levels moved by 0.3% of the gap on average, the relaxation energies by 1.5% of their mean and the barriers by 5% of theirs. In narrower gaps those were 1.3%, 7% and 27%, the last mostly in a few cases. Cross-sections typically moved under twofold, but at worst by over 10⁵ (in Ge). By the later, fuller set of those repeats, about one in nine distances between the minima, and one in seven Huang–Rhys factors, moved by 10% or more. Searching 26 crossings in all coordinates changed their barriers by about 20% of their mean, and lowered 5 by over 0.1 eV. In a small cell, VASP's HSE06 repeated 172 sums of the two relaxation energies to 0.3% of their mean in the wider gaps, and to 0.5% in the narrower. In one more it ended in another electronic state, and was 55% higher. A barrier that rests on an extended curve is rough. Searching 61 defects again, with three times the random moves, found a lower state at 7 of their 183 stable charges (4%).", "definitions": "Q is the mass-weighted distance along the straight line from the higher charge's minimum (x = 0) to the lower's (x = 1). A charge's relaxation energy is its energy at the other's structure above its own minimum. Its phonon energy is from the cell's curvature along Q about that minimum, and its Huang–Rhys factor counts the phonons in its relaxation. A barrier on the curves is the least classical energy at which the two states meet, with the carrier at its band's edge. Tunnelling or a crossing off the line can make a real activation energy far lower, and a repulsive centre's field adds to it. Marcus's is (released − λ)²/4λ, for the mean relaxation energy λ, where the two are within twofold. A capture is inverted if it releases more than the final charge's relaxation energy. Light's energies are vertical ones, between the level and that band's edge. They're given where they lie in the gap and both charges keep the carrier on the defect, and don't show that it glows. A width is at half height, for a Gaussian. It takes one vibration along the line for all those in the cell, and so is narrower than they would give wherever soft and stiff ones both take part. A cross-section is for direct capture by many phonons alone, into one final structure, and is the coefficient over √(3kT/m), with the density-of-states mass. It leaves out capture through excited or hydrogen-like states, other vibrations, Auger capture and light, so a real one can be far larger. The carrier is taken to be in its band, though many oxides trap holes by themselves. A host's atom between the sites, with an empty site beside it, has sometimes just swung aside by about 1 Å, with its bonds whole. A small v is a vacancy.", "notes_with_values_in_HSE06_unless_they_name_another_method": ["Some of these results are doubtful; see the notes after them."], "band_gap_eV": {"HSE06": 6.46, "DD-r²SCAN": 7.68, "HISS": 7.42, "r²SCAN": 5.24}, "level_above_valence_band_eV": {"HSE06": 0.62, "DD-r²SCAN": 1.34, "HISS": 1.22, "r²SCAN": 0.11}, "distance_between_the_minima_u½Å": {"HSE06": 2.38, "DD-r²SCAN": 2.52, "HISS": 2.58, "r²SCAN": 0.7}, "longest_move_of_an_atom_Å": {"HSE06": 0.18, "DD-r²SCAN": 0.19, "HISS": 0.2, "r²SCAN": 0.03}, "part_of_each_relaxation_energy_from_ions_beyond_the_cell_eV": 0.29, "states": [{"charge": 0, "net_spin_μB": 1, "structure_in_HSE06": "One Al lies on a 4-fold site of Si, with 4 O at 1.70 to 1.82 Å.", "relaxation_is_a_rough_one_from_an_extended_curve_in": "HSE06, HISS and r²SCAN", "relaxation_energy_eV": {"HSE06": 1.07, "DD-r²SCAN": 1.13, "HISS": 1.44, "r²SCAN": 0.36}, "phonon_energy_meV": {"HSE06": 35, "DD-r²SCAN": 37, "HISS": 38, "r²SCAN": 31}, "Huang_Rhys_factor": {"HSE06": 25.0, "DD-r²SCAN": 26.0, "HISS": 34.0, "r²SCAN": 5.1}}, {"charge": -1, "net_spin_μB": 0, "structure_in_HSE06": "One Al lies on a 4-fold site of Si, with 4 O at 1.73 Å.", "relaxation_energy_eV": {"HSE06": 1.35, "DD-r²SCAN": 1.49, "HISS": 1.57, "r²SCAN": 0.4}, "phonon_energy_meV": {"HSE06": 42, "DD-r²SCAN": 42, "HISS": 43, "r²SCAN": 42}, "Huang_Rhys_factor": {"HSE06": 28.0, "DD-r²SCAN": 31.0, "HISS": 33.0, "r²SCAN": 5.5}}], "electron_capture": {"reaction": "Al_Si(0) + e⁻ → Al_Si(-1)", "centre": "neutral", "energy_released_eV": {"HSE06": 5.84, "DD-r²SCAN": 6.34, "HISS": 6.19, "r²SCAN": 5.13}, "barrier_rests_on_an_extended_curve_in": "r²SCAN", "barrier_on_the_curves_eV": {"HSE06": "over 2.5", "DD-r²SCAN": "over 2.5", "HISS": "over 2.5", "r²SCAN": "over 2.5"}, "Marcus's_barrier_eV": {"HSE06": "over 2.5", "DD-r²SCAN": "over 2.5", "HISS": "over 2.5", "r²SCAN": "over 2.5"}, "emitted_light_eV": {"HSE06": 4.49, "DD-r²SCAN": 4.84, "HISS": 4.63, "r²SCAN": 4.73}, "its_width_at_0_K_eV": {"HSE06": 0.63, "DD-r²SCAN": 0.64, "HISS": 0.65, "r²SCAN": 0.43}, "absorbed_light_that_frees_the_carrier_eV": {"DD-r²SCAN": 7.47}, "doubts_on_the_cross_section": "In HSE06 the capture releases over three times its relaxation energy, where one vibration gives far too little, and other routes usually take over.", "direct_multiphonon_cross_section_at_300_K_cm²": {"HSE06": "under 1e-24", "DD-r²SCAN": "under 1e-24", "HISS": "under 1e-24", "r²SCAN": "under 1e-24"}, "in_HSE06": {"coupling_eV_per_u½Å": 0.0071, "coupling_taken_at": "Al_Si(0)", "Sommerfeld_factor_at_300_K": 1.0}}, "hole_capture": {"reaction": "Al_Si(-1) + h⁺ → Al_Si(0)", "centre": "attractive", "energy_released_eV": {"HSE06": 0.62, "DD-r²SCAN": 1.34, "HISS": 1.22, "r²SCAN": 0.11}, "barrier_rests_on_an_extended_curve_in": "HSE06, DD-r²SCAN, HISS and r²SCAN", "barrier_on_the_curves_eV": {"HSE06": 0.05, "DD-r²SCAN": 0.0, "HISS": 0.01, "r²SCAN": 0.04}, "Marcus's_barrier_eV": {"HSE06": 0.07, "DD-r²SCAN": 0.0, "HISS": 0.01, "r²SCAN": 0.05}, "emitted_light_eV": {"DD-r²SCAN": 0.21}, "absorbed_light_that_frees_the_carrier_eV": {"HSE06": 1.97, "DD-r²SCAN": 2.84, "HISS": 2.79, "r²SCAN": 0.51}, "doubts_on_the_cross_section": "A value over 1.1e-14 cm² passes what s-wave scattering allows at 300 K, so it only shows that the capture is very fast.", "direct_multiphonon_cross_section_at_300_K_cm²": {"HSE06": 4.2e-13, "DD-r²SCAN": 2.8e-12, "HISS": 1.9e-12, "r²SCAN": 9.9e-14}, "its_range_among_the_hybrids_in_decades": 0.8, "in_HSE06": {"coupling_eV_per_u½Å": 0.07, "coupling_taken_at": "Al_Si(0)", "Sommerfeld_factor_at_300_K": 20.0, "coefficient_at_300_K_cm³_per_s": 2.5e-06, "cross_section_cm²": {"150 K": 6.4e-13, "450 K": 3.4e-13}, "its_activation_energy_near_300_K_eV": -0.01}}, "agreement_between_methods": {"the_level_lies": {"in the gap's lower half": "HSE06, DD-r²SCAN, HISS and r²SCAN"}, "the_lower_barrier_on_the_curves_is": {"the hole's": "HSE06, DD-r²SCAN, HISS and r²SCAN"}, "the_electron's_capture_is": {"inverted": "HSE06, DD-r²SCAN, HISS and r²SCAN"}, "the_hole's_capture_is": {"not inverted": "HSE06, HISS and r²SCAN", "inverted": "DD-r²SCAN"}, "range_of_λ_among_the_hybrids_as_percent_of_its_mean": 22}, "atoms_in_HSE06": {"orbital_that_takes_the_carrier": "By Löwdin's projections at x = 0.5 and one k-point, which can make like atoms differ, it has 61% on O4 (mostly p), and 2% on the half of the atoms that is furthest from the defect.", "bonds_and_near_distances_that_change_most_Å_from_0_to_-1": ["O4–Zr2 2.224 → 2.039", "Zr1–O4 2.361 → 2.191", "Zr2–O6 2.071 → 2.183", "O4–Al1 1.817 → 1.731", "Zr2–O7 2.201 → 2.283", "O5–Zr3 2.313 → 2.241"], "columns": "atom | place at x = 0, in Å from the defect's middle | move to x = 1, in Å | moments at x = 0 and 1, in μB | Bader charges likewise", "nearest_atoms": ["Al1 | 0.00 0.00 0.00 | 0.17 0.00 0.06 | 0.02 0.00 | 2.56 2.56", "O1 | -1.12 0.00 1.29 | 0.02 0.00 -0.04 | 0.01 0.00 | -1.48 -1.47", "O2 | 0.14 1.27 -1.13 | 0.03 -0.01 0.00 | 0.02 0.00 | -1.47 -1.47", "O3 | 0.14 -1.27 -1.13 | 0.03 0.01 0.00 | 0.02 0.00 | -1.47 -1.47", "O4 | 1.41 0.00 1.15 | 0.02 0.00 0.10 | 0.79 0.00 | -0.90 -1.47", "Zr1 | 0.10 0.00 3.11 | 0.07 0.00 -0.07 | 0.00 0.00 | 2.81 2.81", "O5 | 0.21 2.07 2.61 | -0.04 0.05 0.04 | 0.03 0.00 | -1.52 -1.53", "Zr2 | 3.59 0.00 1.59 | -0.15 0.00 0.00 | 0.01 0.00 | 2.80 2.80", "Zr3 | 0.17 3.32 4.55 | -0.01 -0.01 -0.01 | 0.00 0.00 | 2.81 2.81", "O6 | 5.61 0.01 1.14 | -0.04 0.00 0.00 | 0.00 0.00 | -1.52 -1.54", "O7 | 4.71 0.00 3.48 | -0.01 0.00 0.01 | 0.00 0.00 | -1.52 -1.53"]}, "curves_in_HSE06": {"columns": "x | Q in u½Å | the cell's energy in eV above its own minimum, of Al_Si(0) | of Al_Si(-1). Brackets mark a point that the curve leaves out, as one charge's electrons are changing their state there or before it, and a dash one that wasn't obtained.", "points": ["-1.78 | -4.22 | 2.596 | 6.958", "-1.30 | -3.08 | 1.395 | 4.941", "-0.85 | -2.01 | 0.599 | 3.320", "-0.42 | -1.01 | 0.150 | 2.054", "0.00 | 0.00 | 0.000 | 1.058", "0.25 | 0.59 | 0.050 | 0.611", "0.50 | 1.19 | 0.185 | 0.279", "0.75 | 1.78 | (0.347) | 0.072", "1.00 | 2.38 | (0.452) | 0.000", "1.35 | 3.21 | (0.663) | 0.153", "1.69 | 4.02 | – | 0.617", "2.02 | 4.81 | – | 1.419", "2.36 | 5.60 | – | 2.623"]}, "host_crystal": {"primitive_cell_Å": ["3.3114 3.3114 2.9940", "-3.3114 -3.3114 2.9940", "3.3114 -3.3114 -2.9940"], "supercell_matrix": [[-3, -2, -2], [2, 0, -1], [0, -1, 2]], "nearest_image_Å": 13.8, "means_over_directions_in_r²SCAN": {"optical_permittivity": 3.89, "static_permittivity": 12.4, "mean_longitudinal_optical_phonon_meV": 97}, "masses_of_one_band_and_valley_in_HSE06": {"electron": {"density_of_states": 4.3, "harmonic_mean": 3.1}, "hole": {"density_of_states": 3.8, "harmonic_mean": 2.2}}}, "notes_on_the_results": {"notes_with_values_in_HSE06_unless_they_name_another_method": ["The search for starts, in HSE06 or r²SCAN, met a state well under its own lowest Al_Si(0), at this charge or another, in which the host had rearranged further or another defect had formed. That state wasn't taken as a start.", "In HSE06 and DD-r²SCAN the carrier changes its orbital on the defect between the minima. The curves keep to one orbital, so barriers beyond that change are less sure."]}, "run_times": ["HSE06 relaxation and search for lower electronic states in our DFT code, 3 runs (180 atoms): 25 to 31 s each on one H100.", "HSE06 in our DFT code: both charges' relaxations, the points of both curves, and the searches for lower electronic states (180 atoms): 178 s on one H100.", "HSE06 relaxation of the perfect supercell, and band edges in the primitive cell, in our DFT code (180 atoms): 14 s on one H100.", "HSE06 electron–phonon couplings with the band edges in our DFT code (180 atoms): 203 s on one H100.", "DD-r²SCAN in our DFT code: both charges' relaxations, the points of both curves, and the searches for lower electronic states (180 atoms): 285 s on one H100.", "DD-r²SCAN relaxation of the perfect supercell, and band edges in the primitive cell, in our DFT code (180 atoms): 16 s on one H100.", "HISS in our DFT code: both charges' relaxations, the points of both curves, and the searches for lower electronic states (180 atoms): 242 s on one H100.", "HISS relaxation of the perfect supercell, and band edges in the primitive cell, in our DFT code (180 atoms): 27 s on one H100.", "r²SCAN in our DFT code: both charges' relaxations, the points of both curves, and the searches for lower electronic states (180 atoms): 841 s on 32 vCPUs (AMD EPYC 9755).", "r²SCAN relaxation of the perfect supercell, and band edges in the primitive cell, in our DFT code (180 atoms): 18 s on 32 vCPUs (AMD EPYC)."]}